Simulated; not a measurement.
{"formula": "Ba2CoF6", "space_group": "Cmce", "property": "phonon spectrum", "method": {"name": "harmonic phonons by finite displacements in r²SCAN+U", "program": "The DFT code for the forces and phonopy 4.13 for the interpolation, with our own scripts for the force constants and sums", "known_error": "In our tests of r²SCAN on magnetic insulators, mostly with a U, the highest optical frequency at Γ, without any longitudinal shift, was typically 1% from the measured one and at worst 35% (17 crystals), and the entropy, which lacks the spins' part, up to 22% too low (4)."}, "notes": ["The force constants are from frozen waves at 6 distinct wavevectors, on a superlattice that is at least 12 Å across.", "Its magnetic state has less symmetry than its space group, as has any distortion that comes with it, which can split modes, and where it makes two kinds of one named point, the softer is listed.", "The LO–TO splitting is from Born charges and ε∞ found by perturbation theory with PBEsol+U, on the crystal as relaxed in PBEsol+U, with a U of 3.32 eV on Co, so the longitudinal modes and the highest frequency are less sure than the rest.", "The optical frequencies at Γ are without the shift of the longitudinal modes.", "The sums over the modes are given whether or not the crystal survives to each temperature, and leave out anharmonicity, thermal expansion and the spins' part.", "An instability between the calculated wavevectors could be missed, as could a weak one to a uniform strain.", "The Debye temperature is that of a Debye spectrum with the same mean frequency, and can lie far from the usual one, which rests on the sound waves.", "The dispersion's lines are in the reciprocal axes of the conventional cell, and run from Γ up to the wave that doubles the primitive cell. A point with * is interpolated, which is least sure for the lowest branches, and can make a real mode imaginary. At ζ = 0 the longitudinal modes have their shift for that direction. The moments make some equivalent directions unlike. Each line is only one of those, and its indices don't say which.", "Wavevectors q are in the reciprocal axes of the conventional cell. After ≡ comes the shortest equivalent one.", "The remaining notes are on the crystal's structure and ground state.", "In our tests on five chlorides and bromides, the gap in r²SCAN with a U was up to 1.5 eV too narrow. We have tested no fluoride, whose gap may be several eV too narrow.", "r²SCAN+U can choose the wrong magnetic order, or give one to a crystal that really has none."], "caution": "Some of these results are doubtful; see the notes after them.", "values": {"has_imaginary_modes": false, "highest_frequency_cm-1": 464, "optical_frequencies_at_gamma_cm-1": [70, 76, 85, 89, 103, 110, 114, 115, 125, 127, 129, 132, 144, 145, 148, 155, 158, 160, 166, 166, 167, 168, 175, 185, 195, 206, 210, 215, 216, 216, 220, 223, 244, 246, 252, 252, 266, 275, 279, 280, 296, 307, 321, 324, 330, 352, 366, 405, 424, 436, 440], "highest_longitudinal_frequency_at_gamma_cm-1": 460, "frequencies_at_zone_boundary_cm-1": {"q = (1, 0, 0) ≡ (0, 1, 0)": [34, 43, 56, 69, 70, 79, 83, 92, 105, 110, 120, 120, 123, 127, 132, 133, 150, 157, 163, 166, 166, 167, 167, 168, 172, 174, 185, 196, 206, 211, 214, 218, 218, 221, 236, 237, 244, 251, 259, 260, 277, 279, 282, 292, 301, 316, 317, 323, 372, 389, 427, 438, 439, 464], "q = (0, 0, 1/2)": [43, 43, 50, 50, 91, 91, 95, 95, 102, 102, 110, 110, 132, 132, 137, 137, 152, 152, 157, 157, 159, 159, 169, 169, 174, 174, 193, 193, 215, 215, 222, 222, 228, 228, 240, 240, 247, 247, 257, 257, 277, 277, 307, 307, 314, 314, 350, 350, 360, 360, 422, 422, 439, 439], "q = (1/2, 1/2, 0)": [54, 54, 71, 71, 85, 86, 90, 90, 96, 96, 114, 114, 123, 125, 132, 133, 158, 158, 161, 163, 163, 164, 168, 169, 175, 177, 196, 203, 205, 207, 210, 214, 221, 221, 233, 233, 255, 255, 261, 262, 276, 276, 284, 285, 306, 307, 346, 346, 393, 394, 423, 425, 437, 438], "q = (1, 0, 1/2) ≡ (0, 1, 1/2)": [57, 57, 58, 58, 84, 84, 95, 95, 100, 100, 114, 114, 121, 121, 138, 138, 150, 150, 162, 162, 165, 165, 168, 168, 173, 173, 196, 196, 212, 212, 216, 216, 218, 218, 239, 239, 249, 249, 262, 262, 281, 281, 288, 288, 291, 291, 330, 330, 381, 381, 438, 438, 445, 445], "q = (1/2, 1/2, 1/2)": [67, 68, 68, 68, 84, 85, 87, 88, 100, 101, 114, 115, 126, 128, 142, 143, 146, 147, 159, 161, 162, 162, 168, 168, 169, 170, 202, 204, 207, 213, 213, 216, 223, 226, 234, 241, 250, 251, 260, 260, 277, 278, 279, 280, 314, 317, 345, 346, 389, 391, 424, 426, 435, 436]}, "dispersion_cm-1": {"(ζ, 0, 0)": {"ζ = 0": [0, 0, 0, 70, 75, 85, 89, 103, 110, 114, 115, 127, 129, 132, 144, 144, 145, 148, 155, 158, 160, 166, 167, 167, 168, 175, 185, 195, 206, 215, 216, 216, 220, 223, 243, 244, 246, 252, 252, 266, 275, 279, 280, 296, 307, 321, 324, 330, 365, 405, 424, 436, 440, 441], "ζ = 1/2*": [32, 37, 73, 77, 81, 90, 94, 95, 99, 102, 105, 120, 130, 132, 138, 142, 148, 149, 159, 163, 163, 164, 166, 170, 170, 172, 199, 199, 202, 210, 212, 216, 217, 219, 233, 238, 250, 252, 256, 277, 279, 281, 283, 284, 298, 299, 339, 353, 390, 411, 420, 422, 432, 442], "ζ = 1": [34, 43, 56, 69, 70, 79, 83, 92, 105, 110, 120, 120, 123, 127, 132, 133, 150, 157, 163, 166, 166, 167, 167, 168, 172, 174, 185, 196, 206, 211, 214, 218, 218, 221, 236, 237, 244, 251, 259, 260, 277, 279, 282, 292, 301, 316, 317, 323, 372, 389, 427, 438, 439, 464]}, "(0, ζ, 0)": {"ζ = 0": [0, 0, 0, 70, 76, 85, 89, 106, 110, 114, 115, 125, 127, 129, 132, 144, 145, 154, 155, 158, 160, 166, 166, 168, 175, 185, 195, 200, 205, 210, 216, 216, 216, 223, 229, 245, 246, 252, 252, 267, 279, 280, 292, 307, 321, 324, 330, 341, 352, 366, 405, 436, 440, 460], "ζ = 1/2*": [24, 40, 67, 74, 78, 80, 84, 86, 96, 107, 112, 120, 121, 125, 132, 135, 156, 159, 159, 160, 161, 168, 170, 174, 176, 185, 186, 194, 205, 208, 217, 217, 221, 224, 228, 241, 248, 251, 252, 262, 278, 281, 290, 298, 300, 310, 330, 336, 365, 379, 415, 439, 440, 462], "ζ = 1": [34, 43, 56, 69, 70, 79, 83, 92, 105, 110, 120, 120, 123, 127, 132, 133, 150, 157, 163, 166, 166, 167, 167, 168, 172, 174, 185, 196, 206, 211, 214, 218, 218, 221, 236, 237, 244, 251, 259, 260, 277, 279, 282, 292, 301, 316, 317, 323, 372, 389, 427, 438, 439, 464]}, "(0, 0, ζ)": {"ζ = 0": [0, 0, 0, 71, 75, 85, 89, 103, 110, 114, 115, 125, 127, 129, 132, 144, 146, 148, 155, 160, 165, 166, 167, 168, 175, 178, 185, 195, 210, 211, 215, 216, 216, 220, 244, 246, 252, 252, 257, 266, 275, 279, 296, 307, 321, 324, 329, 351, 365, 366, 421, 424, 436, 440], "ζ = 1/4*": [22, 27, 53, 63, 63, 92, 94, 96, 103, 113, 114, 121, 129, 130, 134, 143, 146, 150, 153, 156, 163, 167, 169, 170, 170, 178, 188, 195, 211, 214, 215, 222, 222, 224, 241, 246, 248, 250, 257, 261, 275, 279, 298, 309, 320, 322, 334, 353, 363, 364, 421, 424, 437, 440], "ζ = 1/2": [43, 43, 50, 50, 91, 91, 95, 95, 102, 102, 110, 110, 132, 132, 137, 137, 152, 152, 157, 157, 159, 159, 169, 169, 174, 174, 193, 193, 215, 215, 222, 222, 228, 228, 240, 240, 247, 247, 257, 257, 277, 277, 307, 307, 314, 314, 350, 350, 360, 360, 422, 422, 439, 439]}}, "density_of_states": {"bin_width_cm-1": 25, "percent_of_modes": [0, 2, 5, 9, 8, 7, 17, 4, 11, 7, 5, 7, 4, 3, 1, 3, 2, 5, 0]}, "mean_frequency_cm-1": 209, "mean_frequency_by_element_cm-1": {"Ba": 108, "Co": 219, "F": 241}, "debye_temperature_of_the_mean_frequency_K": 401, "widest_gap_cm-1": 0, "zero_point_energy_meV_per_atom": 38.9, "vibrational_free_energy_meV_per_atom": {"50 K": 38, "100 K": 35, "200 K": 20, "298 K": -6, "600 K": -127, "1000 K": -346}, "vibrational_entropy_J_per_K_mol_atoms": {"50 K": 2.7, "100 K": 9.1, "200 K": 20.9, "298 K": 29.5, "600 K": 46.0, "1000 K": 58.6}, "isochoric_heat_capacity_J_per_K_mol_atoms": {"50 K": 5.5, "100 K": 13.3, "200 K": 20.3, "298 K": 22.6, "600 K": 24.3, "1000 K": 24.7}, "isochoric_specific_heat_at_298_K_J_per_g_K": 0.454, "mean_on_site_force_constant_N_per_m": {"Ba": 114, "Co": 210, "F": 75}, "rms_displacement_along_one_axis_at_298_K_Å": {"Ba": 0.094, "Co": 0.09, "F": 0.118}, "rms_displacement_along_one_axis_at_0_K_Å": {"Ba": 0.037, "Co": 0.043, "F": 0.067}, "rms_displacement_by_axis_at_298_K_Å": {"Ba": {"a": 0.094, "b": 0.098, "c": 0.089}, "Co": {"a": 0.094, "b": 0.085, "c": 0.09}, "F": {"a": 0.122, "b": 0.117, "c": 0.114}}}, "structure": {"cell": {"a": 7.881, "b": 10.334, "c": 7.412}, "sites": [["Ba", "8f", 0, 0.1756, 0.3911], ["Co", "4a", 0, 0, 0], ["F", "8f", 0, 0.0779, 0.7359], ["F", "16g", 0.1676, 0.1385, 0.0756]], "relaxed_in": "r²SCAN+U (U = 2.3 eV on Co)", "starting_structure": "a calculated one from the Alexandria database"}, "ground_state": {"method": "r²SCAN+U", "program": "dft", "energy_above_hull_meV_per_atom": 30, "magnetic_order": "ferromagnetic", "kind_of_order_is_decided_in_this_method": false}, "notes_on_the_results": {"notes": ["The zone's boundary is listed only where a wave doubles the cell. The softest mode there has 79% of its kinetic energy on Ba and 21% on F, and moves the atoms mostly along a.", "The spectrum has no gap wider than 6 cm⁻¹.", "The forces are those of its calculated ferromagnetic order at 0 K.", "Its d or f orbitals are ordered, and how its modes split depends on which of their states the search found.", "The remaining notes are on the crystal's structure and ground state.", "Another structure of this formula, one built by analogy with a form of Ba₂CuF₆, in space group Cmce too but with its atoms arranged differently, lies 28 meV per atom below the crystal.", "Another structure of this formula, one from the Materials Project in space group I4/mmm, lies 23 meV per atom below the crystal.", "The magnetic order is undecided, since the lowest states are too close to rank with confidence."]}, "run_times": {"this_property": ["r²SCAN+U single point, 132 runs (spin-polarised): from 20 s (18 atoms, 4×4×4 k-mesh) to 6.0 min (36 atoms, 32 k-points) on 16 vCPUs, summing to 4.4 h.", "PBEsol+U single point, 4 runs (18 atoms, spin-polarised): from 10 s (3×3×3 k-mesh, light settings) to 53 s (36 k-points) on 4 vCPUs (Intel Xeon), summing to 90 s.", "PBEsol+U search for the lowest filling of the orbitals, 2 runs (18 atoms, 8 k-points, spin-polarised, light settings): 10 s to 2.3 min each on 4 vCPUs (Intel Xeon).", "PBEsol+U relaxation, 2 runs (18 atoms, spin-polarised): 9 s (36 k-points, 6 steps) and 29 s (144 k-points, 2 steps) on 16 vCPUs.", "PBEsol+U single point with band energies, 2 runs (18 atoms, 144 k-points, spin-polarised): 12 s (bands at 38 k-points) and 35 s (bands at 76 k-points) on 16 vCPUs.", "PBEsol+U DFPT permittivity and Born charges with their ground state (18 atoms, 36 k-points, further k-points of its own for the field's response, spin-polarised): 1.8 min on 16 vCPUs (Intel Xeon).", "phonopy, phonon spectrum and thermal properties from given force constants (18 atoms): 4 s on 4 vCPUs (AMD EPYC).", "phonopy, phonon density of states from given force constants (18 atoms): 2 s on 4 vCPUs (AMD EPYC).", "phonopy, phonon dispersion from given force constants (18 atoms): 1 s on 4 vCPUs (AMD EPYC).", "Together these used 71 vCPU-hours."]}}